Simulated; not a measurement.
{"formula": "Ta2V3Co", "space_group": "R-3m", "property": "magnetic ordering temperature, exchange couplings and magnons", "method": {"name": "r²SCAN linear response, with a classical Monte Carlo", "program": "The DFT code and UppASD 6.0.2"}, "notes": ["The spins are turned slightly, with all the electrons free to relax, and the energy is mapped on E = −Σ J e·e over pairs of unit vectors, so a positive J favours parallel spins.", "The Curie–Weiss temperature is much rougher than an ordering temperature, and can have the wrong sign where couplings compete.", "A coupling's neighbours are the number of such pairs that an atom of its first site has, on average.", "The values leave out spin–orbit coupling.", "The remaining notes are on the crystal's structure and ground state.", "r²SCAN puts the magnetic metals Cr, Fe and Co too low in energy beside many of their compounds, so one that has been made can seem unstable, most of all where that element is among its competing phases.", "r²SCAN can give a metal moments that are too large, or that the real one lacks, and can choose the wrong order."], "values": {"curie_temperature_K": 256, "mean_field_temperature_K": 310, "curie_weiss_temperature_K": 310, "model_keeps_the_order": true, "magnon_bandwidth_meV": 134, "spin_wave_stiffness_meV_Å2": 491, "exchange_stiffness_pJ_per_m": 3.5, "mean_spins_with_what_they_induce_μB": {"Co": 1.54}, "chief_couplings": [{"pair": "Co–Co", "distance_Å": 4.96, "neighbours": 12, "J_meV": 5.91}, {"pair": "Co–Co", "distance_Å": 7.01, "neighbours": 6, "J_meV": 0.93}, {"pair": "Co–Co", "distance_Å": 8.59, "neighbours": 6, "J_meV": 0.83}, {"pair": "Co–Co", "distance_Å": 8.59, "neighbours": 12, "J_meV": -0.25}, {"pair": "Co–Co", "distance_Å": 8.59, "neighbours": 6, "J_meV": 0.08}]}, "structure": {"cell": {"a": 4.956, "c": 12.165}, "sites": [["Ta", "6c", 0, 0, 0.3728], ["V", "9d", 0.5, 0, 0.5], ["Co", "3a", 0, 0, 0]], "relaxed_in": "r²SCAN", "starting_structure": "a calculated one from the Alexandria database"}, "ground_state": {"method": "r²SCAN", "program": "dft", "energy_above_hull_meV_per_atom": 20, "magnetic_order": "ferromagnetic"}, "notes_on_the_results": {"notes": ["In this calculation it is a metal. The moment on V (0.13 μB) counts as induced, and not as a spin. Induced moments are by Hirshfeld's partitioning.", "All of one atom's couplings add up to: Co +80.1 meV. The model fades them out between 12 and 24 Å, and each sum is of the faded ones, though the chief couplings are given whole.", "In the model this order is stable against every small turn, so no spiral, canting or other order lies lower.", "The magnons are from linear spin-wave theory without anisotropy. Their stiffness is the geometric mean of three principal values that run from 380 to 560 meV Å². The higher magnons would be broadened by the electrons' spin flips.", "The response is on a k-mesh of 1,024 points, with a smearing of 0.1 eV.", "A metal's distant couplings converge slowly. In our test on 142 metals of up to 16 atoms, by the force theorem, a k-mesh 1.5 times as fine, with the couplings faded out by 36 Å, changed the mean-field temperature by a median 1%. It changed those stiffnesses and magnon speeds that we would give as values by a median 3%, and one in ten by over 14%, and it reversed the order's stability against small turns in 9 of the metals.", "The remaining notes are on the crystal's structure and ground state.", "Another structure of this formula, one from our own calculations in space group P6_3/mmc, lies 9 meV per atom below the crystal."]}, "run_times": {"this_property": ["r²SCAN single point (6 atoms, 6×6×6 k-mesh, spin-polarised, light settings): 6 s on 4 vCPUs (AMD EPYC).", "r²SCAN single point with exchange couplings (6 atoms, 1,024 k-points, spin-polarised): 8.7 min on 4 vCPUs (Intel Xeon).", "UppASD, classical Heisenberg Monte Carlo temperature scan with the model's ground state and spin waves (1 spin and 337 couplings per cell, supercells of some thousands of spins): 6.7 min on 2 vCPUs (AMD EPYC).", "Together these used 49 vCPU-minutes."]}}